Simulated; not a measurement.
{"stack_from_the_bottom_up": "Rh(111) | 4 atomic planes of ZrN(001) | Rh(111)", "subject": "The electrical resistance and the adhesion of a thin crystalline layer between two conductors, as at the floor of a via in a chip's wiring.", "series": ["Conductors on both sides of 4 atomic planes of ZrN(001) (what changes is the conductor, and with it the match of the lattices)", "Liners between two crystals of Rh(111) (what changes is the liner, which is one sheet, a film of about 1 nm, or a few such films)"], "method": {"structure": "Plane-wave PAW r²SCAN in our DFT code, at 0 K, with a smooth cutoff centred on 510 eV and no spin–orbit coupling. The slab has 74 atoms and 31 Å², with vacuum beyond it and a dipole correction. Its crystals share one plane lattice, at which each bulk was relaxed along the normal. Each lead's outer planes keep that bulk's spacing, and the upper ones move as one block. The rest was relaxed with 28 k-points in the plane and 0.2 eV of Gaussian smearing, without spin.", "search": "The learned potentials PET-MAD-XS and PET-MAD proposed forms, in 360 relaxations and short anneals. Those varied each crystal's translation and twin, and the number of each lead's atoms at its face (by whole formula units), which come from or go to its bulk. 2 of 2 independent searches ended within 0.01 J/m² of PET-MAD's lowest. r²SCAN relaxed 5 forms, and the lowest that kept both leads' crystals whole is given. The faces, their terminations and orientation, and the repeat were chosen, and not searched. The interfaces were kept sharp, so mixing and reaction weren't tried.", "resistance": "Landauer transmission at zero bias between two semi-infinite perfect crystals, from plane-wave PAW DFT in our DFT code, in r²SCAN, PBEsol and LAK (the meta-GGA of Lebeda, Aschebrock and Kümmel), all on one structure. The junction's potential comes from a slab of 124 atoms, with about 15 Å or more of each crystal, k-points that span 38 Å or more, a Gaussian smearing of 0.1 eV and no search for lower electronic states. Each crystal's potential comes from a bulk run of its own. The plane waves fade out smoothly around 510 eV in r²SCAN, 480 eV in PBEsol and 570 eV in LAK. The conductance per area, G, is averaged over the electrons' energies at 300 K, with the atoms at rest, and is summed over 156 inequivalent k-points in r²SCAN, on a fixed mesh of 22×14. With G₁ and G₂ the perfect crystals' ballistic conductances, the specific resistance is 1/G − (1/G₁ + 1/G₂)/2, a formula that takes the arriving electrons' directions to be randomised. 1 fΩ m² is 10⁻¹⁵ Ω m².", "adhesion": "The work of adhesion parts two materials. A bare lead is left with a perfect, pure face, for which any atoms come from or go to its bulk, and a film stays on its other side. The stack has the same layers from both ends, so only its upper side was parted. Each half keeps the stack's plane lattice, and was shaken and relaxed by r²SCAN, with no search for reconstructions. The energies are single points with 56 k-points and 0.15 eV of smearing, extrapolated to none, each with a search for lower electronic states, which tries other magnetic orders in r²SCAN only. PBEsol and RPBE use r²SCAN's structures, scaled evenly to their own mean volume of the two leads."}, "checks_and_errors": {"resistance": "This method missed its lab check. On sharp joins of 27 pairs of elemental metals, the main method differed from the resistances measured in cold, mostly sputtered multilayers by a factor of 1.8 on average, with 16 too high, and several off by over threefold. A magnet counted by a quarter of the sum of its two spins' resistances. Without the 4 pairs that mix most in those samples the mean factor was 1.6. Where two pairs' measurements differ by over 75%, it ordered them rightly 83% of the time. Through a layer of h-BN it was many orders of magnitude under the one measurement, whose transferred sheet may not have been in clean contact. We found no usable measurement for a conducting liner, a residue or a compound's join. As a second code, SIESTA with TBtrans repeated 88 of our smaller junctions in PBEsol, on the same structures and by the same formula. Of those, 53 had a liner or residue, and 81 were drawn at random. It gave no result on 2 more. It hadn't finished 2 more. Our DFT code's whole resistance differed from SIESTA's by a median 1.9%, and by at most 17%.", "adhesion": "Works of adhesion missed our lab check, on 12 similar pairs, nearly all with Cu. Clean cells at 0 K differed from the measurements, most of which were made hot, by 99% of their size on average (10 too high).", "our_tests_of_these_stacks": "In 12 stacks, longer leads with refined k-points moved the resistance by under 4%, but by 9% through graphene. In eight, denser k-points moved the work by under 1%. Relaxing 4 Å more of each lead moved the work by up to 3%, and the resistance by up to 4% in six joins and by 5, 9 and 21% through three crystalline films. In 11 such stacks drawn at random, a search of twice the effort from another seed found a form over 0.01 J/m² lower once, by 0.08 J/m². The match matters more: Mo(001) | TiN(001) | Mo(001) had about three times the resistance and twice the adhesion with Mo[100] along TiN[110], atom for atom, as with their cube axes aligned, at 8:9 cells.", "limits": "The film has no vacancies or grain boundaries, and its atoms are at rest, so it lacks a real film's own resistivity, and its resistance needn't rise with its thickness. A real liner is often amorphous, off its formula or oxidised. A small repeat has no widely spaced misfit dislocations, and fixes the crystals' orientation and strain."}, "layers_in_r²SCAN": {"lower Rh": {"crystal": "fcc", "surface_cells": 5, "principal_strains_in_the_plane_percent": [0.8, -0.5], "strain_along_the_normal_percent": -0.1}, "ZrN": {"crystal": "rock salt", "surface_cells": 3, "principal_strains_in_the_plane_percent": [1.0, -1.6], "height_from_its_lowest_atom_to_its_highest_A": 7.85, "mean_and_largest_distance_of_an_atom_from_its_crystal's_site_A": [0.18, 0.48], "least_angle_between_its_closest_rows_of_metal_atoms_and_those_of_the_crystal_below_deg": 14}, "upper Rh": {"crystal": "fcc", "surface_cells": 5, "principal_strains_in_the_plane_percent": [0.8, -0.5], "strain_along_the_normal_percent": -0.1, "least_angle_between_its_closest_rows_of_metal_atoms_and_those_of_the_crystal_below_deg": 14, "orientation": "the lower lead's"}, "atoms_added_to_the_lower_and_the_upper_lead's_perfect_face": [0, 0]}, "resistance": {"by_method": {"r²SCAN": {"specific_resistance_fOhm_m2": 19.3, "conductance_per_fOhm_m2": 0.05066, "perfect_crystal's_ballistic_conductance_per_fOhm_m2": 2.2, "percent_of_channels_reflected": 97.7, "change_in_the_resistance_on_every_other_k_point_percent": 5.1}, "PBEsol": {"specific_resistance_fOhm_m2": 14.9, "conductance_per_fOhm_m2": 0.06495, "perfect_crystal's_ballistic_conductance_per_fOhm_m2": 2.19, "percent_of_channels_reflected": 97.0, "change_in_the_resistance_on_every_other_k_point_percent": 2.7}, "LAK": {"specific_resistance_fOhm_m2": 21.8, "conductance_per_fOhm_m2": 0.04487, "perfect_crystal's_ballistic_conductance_per_fOhm_m2": 2.23, "percent_of_channels_reflected": 98.0, "change_in_the_resistance_on_every_other_k_point_percent": 4.3}}, "range_across_methods_as_percent_of_their_mean": 36.9, "what_it_adds_to_a_via_of_10_by_10_nm_in_r²SCAN_ohm": 193}, "adhesion": {"ZrN | upper Rh": {"work_of_adhesion_J_m2": {"r²SCAN": 2.82, "PBEsol": 2.45, "RPBE": 1.93}, "work_functions_of_the_parted_faces_in_r²SCAN_eV": {"lower half": 2.21, "upper half": 5.14}}}, "with_copper_for_comparison": {"Cu(111) | 4 atomic planes of ZrN(001) | Cu(111)": {"specific_resistance_fOhm_m2": {"r²SCAN": 3.29, "PBEsol": 2.93, "LAK": 3.41}, "least_work_of_adhesion_J_m2": {"r²SCAN": 1.67, "PBEsol": 1.65, "RPBE": 1.0}}}, "bonds_and_charges_in_r²SCAN": {"lower Rh | ZrN": {"spacing_of_the_two_first_layers_A": 2.61, "their_ranges_of_heights_A": [0.07, 0.58], "pairs_of_the_two_materials": {"Rh-N": {"shortest_A": 3.05}, "Rh-Zr": {"shortest_A": 2.6, "within_3.44_A": {"per_nm2": 35.1, "mean_A": 2.94}}}, "atoms_at_the_interface": {"lower Rh": {"Rh": {"atoms": 5, "mean_bader_charge_e": -0.34, "mean_hirshfeld_moment_muB": -0.01}}, "ZrN": {"Zr": {"atoms": 3, "mean_bader_charge_e": 2.01, "mean_hirshfeld_moment_muB": 0.0}, "N": {"atoms": 3, "mean_bader_charge_e": -1.78, "mean_hirshfeld_moment_muB": 0.0}}}}, "ZrN | upper Rh": {"spacing_of_the_two_first_layers_A": 2.61, "their_ranges_of_heights_A": [0.58, 0.05], "pairs_of_the_two_materials": {"N-Rh": {"shortest_A": 3.1}, "Zr-Rh": {"shortest_A": 2.6, "within_3.44_A": {"per_nm2": 31.9, "mean_A": 2.89}}}, "atoms_at_the_interface": {"ZrN": {"Zr": {"atoms": 3, "mean_bader_charge_e": 2.01, "mean_hirshfeld_moment_muB": 0.0}, "N": {"atoms": 3, "mean_bader_charge_e": -1.78, "mean_hirshfeld_moment_muB": 0.0}}, "upper Rh": {"Rh": {"atoms": 5, "mean_bader_charge_e": -0.34, "mean_hirshfeld_moment_muB": -0.01}}}}, "the leads' deeper relaxed planes": {"lower Rh": {"Rh": {"atoms": 10, "mean_bader_charge_e": 0.01, "mean_hirshfeld_moment_muB": -0.06}}, "upper Rh": {"Rh": {"atoms": 10, "mean_bader_charge_e": 0.01, "mean_hirshfeld_moment_muB": -0.06}}}, "net_bader_charge_e_per_nm2": {"lower Rh": -5.3, "ZrN": 10.6, "upper Rh": -5.3}}, "notes": ["r²SCAN found moments of up to 0.3 μB in the stack, 0.3 μB in the lower half and 0.4 μB in the upper half, counting the slab's far faces. The other methods' single points lost them, so those moments may be an artefact of r²SCAN."], "structure": {"about": "The relaxed slab. Its first 10 atoms and its next 10 are perfect crystal, which the lower and the upper lead continue.", "cell_A": [[4.632, 0.0, 0.0], [-2.316, 6.7722, 0.0], [0.0, 0.0, 43.0]], "atoms_A": [["Rh", 1.57, 5.418, 8.693], ["Rh", 3.886, 1.354, 8.693], ["Rh", -0.746, 4.063, 8.693], ["Rh", 1.57, 0.0, 8.693], ["Rh", 1.57, 2.709, 8.693], ["Rh", 3.121, 0.0, 6.5], ["Rh", 3.121, 2.709, 6.5], ["Rh", -1.511, 5.418, 6.5], ["Rh", 0.805, 1.354, 6.5], ["Rh", 0.805, 4.063, 6.5], ["Rh", 1.576, 4.948, 34.343], ["Rh", 3.892, 0.885, 34.343], ["Rh", -0.74, 3.593, 34.343], ["Rh", -0.74, 6.302, 34.343], ["Rh", 1.576, 2.239, 34.343], ["Rh", 2.342, 3.593, 36.536], ["Rh", 2.342, 6.302, 36.536], ["Rh", 0.026, 2.239, 36.536], ["Rh", 0.026, 4.948, 36.536], ["Rh", 2.342, 0.885, 36.536], ["Rh", 3.858, 1.355, 15.332], ["Rh", -0.763, 4.108, 15.273], ["Rh", 1.543, 0.008, 15.261], ["Rh", 1.543, 2.709, 15.26], ["Rh", 1.553, 5.377, 15.269], ["Rh", 3.102, 2.711, 13.054], ["Rh", -1.523, 5.42, 13.042], ["Rh", 0.769, 1.357, 13.053], ["Rh", 0.793, 4.065, 13.041], ["Rh", 3.101, 0.002, 13.053], ["Rh", 2.338, 4.062, 10.853], ["Rh", 0.019, -0.001, 10.864], ["Rh", 0.019, 2.71, 10.863], ["Rh", 0.022, 5.419, 10.853], ["Rh", 2.332, 1.355, 10.868], ["Zr", 2.72, 3.637, 17.595], ["Zr", 0.47, 1.381, 17.614], ["Zr", 0.408, 5.898, 17.592], ["N", 2.738, 1.381, 18.172], ["N", -1.889, 5.892, 18.172], ["N", 0.425, 3.643, 18.173], ["Zr", 2.75, 1.381, 20.237], ["Zr", -1.89, 5.894, 20.235], ["Zr", 0.428, 3.64, 20.235], ["N", 0.43, 5.896, 20.38], ["N", 2.744, 3.639, 20.378], ["N", 0.427, 1.382, 20.369], ["Zr", 0.423, 5.897, 22.797], ["Zr", 2.748, 3.638, 22.797], ["Zr", 0.427, 1.38, 22.798], ["N", 0.426, 3.638, 22.662], ["N", 2.742, 1.381, 22.654], ["N", -1.887, 5.896, 22.657], ["Zr", 0.471, 3.638, 25.418], ["Zr", 2.726, 1.378, 25.444], ["Zr", -1.914, 5.898, 25.438], ["N", 0.428, 1.382, 24.862], ["N", 0.431, 5.896, 24.863], ["N", 2.743, 3.637, 24.859], ["Rh", 1.604, 2.267, 27.778], ["Rh", 1.605, 4.921, 27.78], ["Rh", 3.922, 0.86, 27.751], ["Rh", -0.722, 3.584, 27.73], ["Rh", -0.71, 6.322, 27.741], ["Rh", 2.372, 0.884, 29.987], ["Rh", 2.356, 3.592, 29.997], ["Rh", 2.374, 6.298, 29.987], ["Rh", 0.04, 2.24, 29.982], ["Rh", 0.04, 4.943, 29.981], ["Rh", 0.813, 6.3, 32.169], ["Rh", 3.125, 2.239, 32.179], ["Rh", -1.506, 4.947, 32.178], ["Rh", 0.813, 0.886, 32.169], ["Rh", 0.809, 3.593, 32.183]]}, "run_times": ["r²SCAN relaxation of a bulk crystal, in our DFT code (1 atoms): 6 s on 8 vCPUs (AMD EPYC).", "r²SCAN relaxation of a bulk crystal, in our DFT code (2 atoms): 6 s on 16 vCPUs (AMD EPYC).", "r²SCAN relaxation of the bulk crystals on their common plane lattice, in our DFT code (2 atoms): 119 s on 16 vCPUs (Intel Xeon).", "search for the stack's forms with the learned potentials PET-MAD-XS and PET-MAD, 2 runs (74 atoms): 336 to 337 s each on 16 vCPUs (AMD EPYC).", "r²SCAN relaxation of the stack, in our DFT code, 5 runs (72 to 74 atoms): 545 to 1,609 s each on 16 vCPUs (AMD EPYC, Intel Xeon).", "r²SCAN single point of a strained bulk crystal, in our DFT code (1 atoms): 45 s on 16 vCPUs (Intel Xeon).", "r²SCAN single point, in our DFT code, 3 runs (25 to 74 atoms): 1,471 to 4,930 s each on 16 vCPUs (Intel Xeon).", "r²SCAN relaxation of one of the parted halves, in our DFT code, 2 runs (25 to 49 atoms): 73 to 421 s each on 16 vCPUs (Intel Xeon).", "PBEsol relaxation of a bulk crystal, in our DFT code (1 atoms): 5 s on 8 vCPUs (AMD EPYC).", "PBEsol single point, in our DFT code, 3 runs (25 to 74 atoms): 104 to 905 s each on 16 vCPUs (AMD EPYC, Intel Xeon).", "RPBE relaxation of a bulk crystal, in our DFT code (1 atoms): 5 s on 8 vCPUs (AMD EPYC).", "RPBE single point, in our DFT code, 3 runs (25 to 74 atoms): 226 to 1,083 s each on 16 vCPUs (AMD EPYC, Intel Xeon).", "r²SCAN transmission in our DFT code (124 atoms): 67 s on one H100.", "PBEsol transmission in our DFT code (124 atoms): 50 s on one H100.", "LAK transmission in our DFT code (124 atoms): 73 s on one H100."]}